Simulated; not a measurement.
{"formula": "NaVO2", "space_group": "C2/m", "property": "altermagnetism and spin splitting", "method": {"name": "r²SCAN+U (U = 1 eV on V)", "program": "dft", "known_error": "Its classing of a given order agreed with a second analysis for all 137 antiferromagnets in our tests, so it is as sure as the calculated order and structure."}, "notes": ["These values belong to the calculated collinear order, which may well not be the real one, and another order would have others.", "The remaining notes are on the crystal's structure and ground state.", "In our tests on oxides, the gap in r²SCAN with a U missed measured ones by 0.5 eV on average, and was about as often too wide as too narrow.", "r²SCAN+U can choose the wrong magnetic order, or give one to a crystal that really has none.", "With a U, an order of the d orbitals can distort a crystal far more than it really does."], "caution": "The crystal's structure or ground state is in some doubt; see the notes after the results.", "structure": {"cell": {"a": 5.27, "b": 2.971, "c": 5.637, "beta": 108.67}, "sites": [["Na", "2a", 0, 0, 0], ["V", "2d", 0, 0.5, 0.5], ["O", "4i", 0.2288, 0, 0.7028]], "relaxed_in": "r²SCAN+U (U = 1 eV on V)", "starting_structure": "a calculated one from the Materials Project"}, "values": {"is_altermagnet": false, "largest_spin_moment_within_a_sphere_μB": 1.52}, "measured": ["Measured: ordered moment 0.98 μB (powder, for V)."], "ground_state": {"method": "r²SCAN+U", "program": "dft", "energy_above_hull_meV_per_atom": 0, "magnetic_order": "antiferromagnetic", "kind_of_order_is_decided_in_this_method": false}, "notes_on_the_results": {"notes": ["In the calculated order, spins are parallel out to 2.97 Å, and opposed in all of the V–V pairs at 3.02 Å. The real crystal's pattern can be another.", "It isn't an altermagnet, since a translation takes one spin's atoms to the other's, which makes the two spins' bands the same at every k-point. None of the orders that were searched is one.", "The remaining notes are on the crystal's structure and ground state.", "The crystal's structure is within 0.1 Å of space group R-3m.", "The crystal's relaxation began in space group R-3m with 4 atoms in the primitive cell, and didn't keep that symmetry.", "The magnetic order is undecided, since the states that were compared may fill their orbitals differently."]}}